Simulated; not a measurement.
{"formula": "BaCoRuP2", "space_group": "I-4m2", "property": "orbital make-up of the electronic states", "method": {"name": "r²SCAN, with Löwdin's projections of the states", "program": "our DFT code", "known_error": "In our tests on 61 crystals, our DFT code and VASP agreed within 0.05 eV on a centre and 1 point on a share nine times in ten, but another choice of orbitals often changes a share by 10 to 60% of itself, and typically moves a centre by 0.1 eV, or by 0.3 for an early metal's d and 0.7 for a metal's p."}, "notes": ["Our DFT code projects the states on free atoms' orbitals, made orthogonal by Löwdin's method, and our own script averages over energy, so counts and shares are approximate.", "A shell's centre is the mean energy of the middle 80% of its filled states, over all its element's atoms, and its marks are the means around their 10% and 90% points. Its count includes its share of the bonds, so a formally empty shell has one too.", "Energies are from the Fermi level, and states are counted down to −12 eV, or −17 for Ba 5p and P 3p. A shell may have gaps between its marks, so its centre is a mean and needn't be a level. Weight in a distant band can pull a mark far out, and the centre too.", "Densities of states are of both spins, and are converged to about 5%, except beside narrow peaks and in dips. Those at the Fermi level are averaged over about 0.1 eV, so beside a steep edge they take in its tail.", "The rest of the states lies in shells that aren't named, such as most elements' outer s, or in no orbital, as between the atoms. Most metals' empty p shells aren't projected on, so their neighbours' counts and shares take in part of that weight.", "The empty d shell of Ba is projected on for the shares, and not for the counts.", "The d shell of Ba is wide enough to take in part of the neighbours' states, so its weight at the Fermi level can be too high.", "These states are calculated without spin–orbit coupling, which would split Ba 5p.", "The remaining notes are on the crystal's structure and ground state.", "r²SCAN puts the magnetic metals Cr, Fe and Co too low in energy beside many of their compounds, so one that has been made can seem unstable, most of all where that element is among its competing phases."], "structure": {"cell": {"a": 3.857, "c": 12.657}, "sites": [["Ba", "2a", 0, 0, 0], ["Co", "2c", 0, 0.5, 0.25], ["Ru", "2d", 0, 0.5, 0.75], ["P", "4e", 0, 0, 0.3436]], "relaxed_in": "r²SCAN", "starting_structure": "a calculated one, made by putting other elements into a structure from the Materials Project or the Crystallography Open Database and relaxing it with the learned potential PET-OMat"}, "values": {"filled_shells": {"Ba 5p": {"electrons_per_atom": 6.0, "centre_eV": -14.22, "lower_mark_eV": -14.8, "upper_mark_eV": -13.1}, "Co 3d": {"electrons_per_atom": 8.0, "centre_eV": -2.13, "lower_mark_eV": -4.5, "upper_mark_eV": -1.0}, "Ru 4d": {"electrons_per_atom": 7.5, "centre_eV": -3.54, "lower_mark_eV": -6.5, "upper_mark_eV": -1.2}, "P 3p": {"electrons_per_atom": 3.9, "centre_eV": -4.47, "lower_mark_eV": -6.1, "upper_mark_eV": -1.7}}, "states_at_the_fermi_level_per_eV_per_atom": 0.32, "mean_states_per_eV_per_atom_in_ranges_from_the_fermi_level": {"−1.5 to 0 eV": 0.65, "−0.3 to 0 eV": 0.25, "0 to 0.3 eV": 0.45, "0 to 1.5 eV": 0.68}, "shares_at_the_fermi_level_percent": {"Co 3d": 23, "P 3p": 23, "Ba 5d": 21, "Ru 4d": 19, "the rest": 13}, "states_at_the_fermi_level_per_eV_per_atom_of_its_element": {"Ba 5d": 0.33, "Co 3d": 0.38, "Ru 4d": 0.31, "P 3p": 0.19}}, "ground_state": {"method": "r²SCAN", "program": "our DFT code", "energy_above_hull_meV_per_atom": 6, "magnetic_order": "none"}, "notes_on_the_results": {"notes": ["Within 1.5 eV of the Fermi level the density of states, per eV and atom and averaged over about 0.1 eV, is highest (1.78) at −1.40 eV. It stays above half of that from −2.18 to −1.18 eV, which reaches beyond those 1.5 eV. Within 1.5 eV of the Fermi level it is lowest (0.24) at −0.20 eV."]}, "run_times": {"this_property": ["Our DFT code, r²SCAN single point with density of states, 2 runs (5 atoms, 10×10×10 k-mesh, 18×18×18 k-mesh for the density of states): 19 s each on 16 vCPUs (AMD EPYC).", "Of these, the runs added for the analysis of the shells (methods run: r²SCAN) used 5.1 vCPU-minutes.", "Of these, the runs added for the analysis of the Fermi level (methods run: r²SCAN) used 5.1 vCPU-minutes.", "A calculation may also rest on runs that weren't added for it."]}}